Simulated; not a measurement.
{"formula": "SnGeTe2", "space_group": "R3m", "property": "Seebeck coefficient against doping and temperature", "of": {"carriers": "electrons"}, "method": {"name": "Boltzmann equation at a constant relaxation time, on r²SCAN's bands with spin–orbit coupling and without rVV10", "program": "The DFT code and BoltzTraP2 26.3.1", "known_error": "In our tests on six undoped semimetals at 300 K, it had the wrong sign in four, and missed the measured coefficients by 9 to 177 μV/K. In later tests with the DFT code on ScAs and WSi₂, whose bands overlap by over 1 eV, it had the right signs, and missed their small coefficients by up to 7 μV/K. In our tests on 18 doped crystals with gaps under 1 eV in r²SCAN, it missed 76 measured coefficients by 24 μV/K in the median, and nine in ten by under 100. Our checks add no k-points between the lines that a note describes, so a value can occasionally be off by several times what they show, above all where many bands cross near an edge, as in a supercell."}, "notes": ["Each mass is that of one parabolic band with as many electrons and the same conductivity or Seebeck coefficient. Those are of the electrons alone, and count the undoped crystal's own among them.", "The values without an axis are for grains of all orientations side by side.", "While one sign of carrier conducts, the coefficient depends on how the relaxation time changes with energy, and not on its length. The second set of values has scattering in proportion to the density of states, which in doped crystals missed measurements by more, nearly always falling short, and sometimes had the wrong sign. Among undoped semimetals it had the measured sign in CoSi, NbP, NbAs, TaAs and ScAs, but on r²SCAN's bands not in Fe₂VAl.", "Doping only moves the Fermi level in the static crystal's bands, which is crude at 10²¹ per cm³. Phonon drag and polarons are left out, and whether the crystal can be so doped or so heated isn't calculated.", "The remaining notes are on the crystal's structure and ground state.", "With spin–orbit coupling a gap in r²SCAN+rVV10 is usually too narrow, so it needn't be nearer the real one than the gap without."], "caution": "Some of these results are doubtful; see the notes after them.", "values": {"net_doping_per_cm3": [1e+18, 1e+19, 1e+20, 1e+21], "seebeck_coefficient_microvolt_per_K": {"300 K": [-60, -82, -122, -41], "600 K": [-86, -99, -157, -79], "900 K": [-92, -99, -149, -108]}, "seebeck_coefficient_with_scattering_by_density_of_states_microvolt_per_K": {"300 K": [28, 15, -43, -19], "600 K": [24, 20, -25, -37], "900 K": [13, 11, -12, -48]}, "seebeck_coefficient_by_axis_microvolt_per_K": {"a": {"300 K": [-23, -48, -120, -43], "600 K": [-47, -61, -141, -82], "900 K": [-54, -62, -124, -111]}, "c": {"300 K": [-148, -154, -126, -38], "600 K": [-182, -187, -184, -74], "900 K": [-183, -186, -196, -103]}}, "conductivity_over_relaxation_time_1e18_per_ohm_m_s": {"300 K": [4.6, 4.9, 13, 100], "600 K": [9.1, 9.5, 15, 97], "900 K": [15, 16, 20, 92]}, "conductivity_over_relaxation_time_by_axis_1e18_per_ohm_m_s": {"a": {"300 K": [4.9, 5.0, 11, 93], "600 K": [9.7, 9.9, 14, 90], "900 K": [16, 16, 19, 86]}, "c": {"300 K": [4.0, 4.7, 15, 120], "600 K": [8.0, 8.6, 17, 110], "900 K": [13, 14, 20, 100]}}, "undoped_seebeck_coefficient_microvolt_per_K": {"300 K": -57, "600 K": -85, "900 K": -91}, "undoped_seebeck_coefficient_with_scattering_by_density_of_states_microvolt_per_K": {"300 K": 29, "600 K": 24, "900 K": 13}, "undoped_seebeck_coefficient_by_axis_microvolt_per_K": {"a": {"300 K": -20, "600 K": -45, "900 K": -53}, "c": {"300 K": -147, "600 K": -182, "900 K": -183}}, "undoped_conductivity_over_relaxation_time_1e18_per_ohm_m_s": {"300 K": 4.6, "600 K": 9.1, "900 K": 15}, "undoped_conductivity_over_relaxation_time_by_axis_1e18_per_ohm_m_s": {"a": {"300 K": 4.9, "600 K": 9.7, "900 K": 16}, "c": {"300 K": 4.0, "600 K": 7.9, "900 K": 13}}, "undoped_carriers_of_each_sign_per_cm3": {"300 K": 1.9e+19, "600 K": 4.4e+19, "900 K": 8.3e+19}, "fermi_level_above_the_conduction_band_bottom_eV": {"300 K": [0.03, 0.04, 0.1, 0.3], "600 K": [0.01, 0.01, 0.07, 0.29], "900 K": [-0.01, -0.01, 0.04, 0.27]}, "conductivity_mass_in_electron_masses": {"300 K": [0.22, 0.22, 0.23, 0.28], "600 K": [0.24, 0.24, 0.25, 0.29], "900 K": [0.26, 0.26, 0.27, 0.31]}, "seebeck_mass_in_electron_masses": {"300 K": [0.85, 0.88, 1.1, 1.4], "600 K": [1.1, 1.2, 1.2, 1.4], "900 K": [1.3, 1.3, 1.3, 1.3]}, "highest_power_factor_over_relaxation_time_1e10_W_per_m_K2_s": {"300 K": 23, "600 K": 67, "900 K": 110}, "doping_at_that_power_factor_per_cm3": {"300 K": 3e+20, "600 K": 5e+20, "900 K": 7e+20}, "seebeck_coefficient_at_that_power_factor_microvolt_per_K": {"300 K": -88, "600 K": -112, "900 K": -125}, "with_a_coefficient_of_at_least_100_microvolt_per_K": {"highest_power_factor_over_relaxation_time_1e10_W_per_m_K2_s": {"300 K": 23}, "doping_at_that_power_factor_per_cm3": {"300 K": 2e+20}, "seebeck_coefficient_at_that_power_factor_microvolt_per_K": {"300 K": -100}}, "overlap_of_these_bands_eV": 0.06}, "structure": {"cell": {"a": 4.184, "c": 24.708}, "sites": [["Sn", "3a", 0, 0, 0], ["Ge", "3a", 0, 0, 0.1752], ["Te", "3a", 0, 0, 0.5974], ["Te", "3a", 0, 0, 0.7841]], "relaxed_in": "r²SCAN+rVV10", "starting_structure": "a calculated one from the Alexandria database"}, "ground_state": {"method": "r²SCAN+rVV10", "program": "dft", "energy_above_hull_meV_per_atom": 63, "magnetic_order": "none"}, "notes_on_the_results": {"notes": ["The undoped crystal's own electrons and holes change the coefficient by 10 μV/K or more up to 10²⁰ per cm³ at 300 K, up to 10²⁰ at 600 K and up to 10²⁰ at 900 K, and the second set's often at heavier doping and lower temperature too. Those values hang on the overlap, and on giving electrons and holes the same relaxation time. r²SCAN can close a real gap. HSE06 gives these bands a gap of 0.05 eV.", "The bands have an overlap of 0.06 eV, against a gap of 0.16 eV without spin–orbit coupling. A narrow gap or an overlap can change much with the method, and these results with it.", "Within 0.3 eV of their bottom, the conduction bands have minima at a point near k = (0.41, 0, 0.88) (6 valleys, with one spin), at a point near k = (0.19, 0.41, 1) (6 valleys, with one spin, 0.05 eV higher), at a point near k = (0.41, 0, 0.88) (6 valleys, with one spin, 0.08 eV higher) and at a point near k = (0.19, 0.4, 0.99) (6 valleys, with one spin, 0.11 eV higher). Here k is in the reciprocal axes of the conventional cell. Valleys with a barrier of under 15 meV between them count as one. Where the coupling parts the spins, a valley that is named for a point may lie beside it. Where two bands cross, the interpolation can make the crossing look like a valley.", "The sums count the calculated bands' states within 1.2 eV of the band edges, with BoltzTraP2's limit on the Fermi function's argument (fd._FD_XMAX) set to 60. For the second set, our script finds the mean squared velocity at each energy in bins of 0.005 meV, on up to eight randomly shifted k-meshes.", "BoltzTraP2 interpolated the bands from 3,816 k-points that symmetry leaves distinct, and misses further points near the edges by about 1 meV. The crystal's lattice planes lie up to 8.2 Å apart, so each k-point near a band edge was put on a line of 16 across the zone, at right angles to those planes. As a check, the sums were repeated with lines of half as many, and with a Fourier series that is smoother from one line to the next, and on a coarser mesh of the interpolated bands, each time with other random shifts. That changes the given tables of Seebeck coefficients and conductivities by 1% or less, with a coefficient's size taken as at least 86 μV/K and at most 500.", "The undoped values hang on the overlap, and the coefficient above all on the assumption that electrons and holes have the same relaxation time. At 300, 600 and 900 K the two sets disagree even in its sign, so the bands alone don't settle it.", "The highest power factor is sought among the dopings of 10¹⁷ to 10²¹ per cm³ that give the coefficient the carriers' own sign, and leave the Fermi level within 0.5 eV of the overlap. At 300 K its coefficient is under 100 μV/K in size, so the carriers' own conduction of heat would leave a poor thermoelectric.", "The remaining notes are on the crystal's structure and ground state.", "Another structure of this formula, one from Alexandria in space group R-3m, lies 27 meV per atom below the crystal.", "In r²SCAN+rVV10, a gap as narrow as this crystal's is often half the real one, or less."]}, "run_times": {"this_property": ["r²SCAN single point, 2 runs (4 atoms): 3 s (100 k-points) and 6 s (392 k-points) on 4 vCPUs (AMD EPYC).", "r²SCAN single point with band energies, 5 runs (4 atoms, 242 k-points): from 4 s (bands at 9 k-points) to 9 s (bands at 151 k-points) on 4 vCPUs (AMD EPYC), summing to 32 s.", "r²SCAN+SOC single point with band energies, 4 runs (4 atoms, 196 k-points): from 11 s (bands at 48 k-points) to 25 s (bands at 255 k-points) on 16 vCPUs, summing to 70 s.", "r²SCAN+SOC single point with band energies, 13 runs (4 atoms, 196 k-points): from 96 s to 5.0 min (both of those: bands at 239 k-points) on 4 vCPUs (Intel Xeon), summing to 37 min.", "BoltzTraP2, band interpolation and Boltzmann transport, 3 runs (4 atoms, 8 bands): from 3.2 min (2,588 irreducible k-points) to 4.3 min (3,816 irreducible k-points) on 16 vCPUs, summing to 12 min.", "BoltzTraP2, band interpolation and Boltzmann transport (4 atoms, 8 bands, 3,816 irreducible k-points): 2.0 min on 4 vCPUs (AMD EPYC).", "BoltzTraP2, band interpolation and search for valleys (4 atoms, 8 bands, 710 irreducible k-points): 29 s on 4 vCPUs (Intel Xeon).", "Together these used 6.1 vCPU-hours."]}}